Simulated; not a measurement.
{"formula": "Sr3AgZn", "space_group": "P2_1/m", "property": "Bader charges", "method": {"name": "r²SCAN, with Bader's analysis of the density", "program": "our DFT code", "known_error": "In our tests on over 100 crystals, our DFT code's and VASP's mean charges of an element differed by 0.01 e in the median, and by about 0.3 e at most, in perchlorates, where our DFT code's match a calculation with all the electrons."}, "notes": ["Sites are numbered by element in the order of the structure's list, and are given only where an element's atoms differ by 0.05 e or more.", "A Bader charge is not an oxidation state: in a salt it's usually smaller, and in an alloy it also counts how the atoms share the space.", "Our own script averages the atoms' charges, and gives any maximum of the density on a bond between two like atoms of a non-metal or metalloid to those atoms.", "Electrons between the atoms, as in an electride, count as an atom's unless the density has a maximum there."], "structure": {"cell": {"a": 8.921, "b": 4.519, "c": 9.391, "beta": 110.35}, "sites": [["Sr", "2e", 0.0942, 0.25, 0.23], ["Sr", "2e", 0.3079, 0.25, 0.9272], ["Sr", "2e", 0.6398, 0.25, 0.4069], ["Ag", "2e", 0.6319, 0.25, 0.7979], ["Zn", "2e", 0.0434, 0.25, 0.5627]], "relaxed_in": "r²SCAN", "starting_structure": "a calculated one from the Alexandria database"}, "values": {"mean_charges_e": {"Sr": 1.14, "Ag": -2.2, "Zn": -1.22}, "charges_of_unlike_sites_e": {"Sr1": 1.15, "Sr2": 1.04, "Sr3": 1.23}, "mean_basin_volumes_Å3": {"Sr": 27.1, "Ag": 58.5, "Zn": 37.7}}, "ground_state": {"method": "r²SCAN", "program": "our DFT code", "energy_above_hull_meV_per_atom": 19, "magnetic_order": "none"}, "run_times": {"this_property": ["Our DFT code, r²SCAN single point with Bader charges (10 atoms, 270 k-points): 18 s on 16 vCPUs (AMD EPYC)."]}}